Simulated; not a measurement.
{"formula": "CaLa3S4", "space_group": "Pm-3m", "property": "electric field gradients and quadrupole couplings", "method": {"name": "r²SCAN+rVV10", "program": "dft", "known_error": "In our tests on 74 crystals, 83 quadrupole couplings of various elements lay typically 10% from the measured ones, and within 25% four times in five, though small ones can be far off."}, "notes": ["The gradients are for atoms at rest. Vzz is the tensor's principal value of largest size. A coupling is the size of eQVzz/h, for the isotope's tabulated quadrupole moment Q (Stone, IAEA, INDC(NDS)-0833, 2021). A site's number counts its element's sites in the structure's order."], "caution": "Some of these results are doubtful; see the notes after them.", "values": {"sites": {"Ca": {"Vzz_1e21_V_per_m2": 0.0}, "La": {"Vzz_1e21_V_per_m2": -1.15, "asymmetry": 0.0, "Vzz_axis": "along ⟨100⟩ (towards a neighbouring S)", "isotope": "139La", "quadrupole_coupling_size_MHz": 5.7, "highest_NQR_line_MHz": 1.22}, "S1": {"Vzz_1e21_V_per_m2": 0.0}, "S2": {"Vzz_1e21_V_per_m2": 2.4, "asymmetry": 0.0, "isotope": "33S", "quadrupole_coupling_size_MHz": 4.03, "highest_NQR_line_MHz": 2.01}}}, "structure": {"cell": {"a": 5.831}, "sites": [["Ca", "1a", 0, 0, 0], ["La", "3c", 0, 0.5, 0.5], ["S", "1b", 0.5, 0.5, 0.5], ["S", "3d", 0.5, 0, 0]], "relaxed_in": "r²SCAN+rVV10", "starting_structure": "a calculated one from the Alexandria database"}, "ground_state": {"method": "r²SCAN+rVV10", "program": "dft", "energy_above_hull_meV_per_atom": 38, "magnetic_order": "none"}, "notes_on_the_results": {"notes": ["At La, a coarser mesh of k-points changes the gradient by 6%.", "Among the atoms of La, Vzz lies along 3 different directions.", "At S2, a coarser mesh of k-points may change the gradient by up to a quarter, or by 0.04 × 10²¹ V/m² where it is small."]}, "run_times": {"this_property": ["r²SCAN+rVV10 single point with electric field gradients (8 atoms, 2,048 k-points): 9 s on 16 vCPUs (Intel Xeon).", "r²SCAN+rVV10 single point with electric field gradients (8 atoms, 11×11×11 k-mesh): 26 s on 4 vCPUs (Intel Xeon).", "Together these used 4.1 vCPU-minutes."]}}